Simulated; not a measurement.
{"formula": "V5Cr4", "space_group": "I4/mmm", "property": "relaxed structure and formation energy", "method": {"name": "r²SCAN", "program": "dft", "known_error": "On magnetic metals in our tests, it missed measured formation enthalpies by 0.08 eV per atom and volumes by 2% on average. Its competing phases and elements may have used any of our builds. Put on one zero, their energies agreed within 0.13 meV per atom in nine of ten, but about one magnetic run in fifty ended in another state."}, "notes": ["A learned potential took the relaxation's first steps, and DFT finished it. No distortion of lower symmetry was looked for, except any that an order of spins or orbitals brings, so the crystal may be unstable against one.", "The hull is built from a list of measured and predicted phases of these elements, in the same method. Most of those were relaxed by a learned potential and then loosely by DFT, which in a few left the potential's cell as it was.", "In our tests the cohesive energies of 22 transition metals missed by 0.4 eV per atom on average, and a compound carries its elements' errors in proportion.", "The states at the Fermi level are averaged over about 0.1 eV.", "A label such as V1 counts that element's sites, in the structure's order.", "The formation energy is relative to bcc V and antiferromagnetic bcc Cr.", "Our list of phases has no other structure of this formula, so none was compared.", "r²SCAN puts the magnetic metals Cr, Fe and Co too low in energy beside many of their compounds, so one that has been made can seem unstable, most of all where that element is among its competing phases. In our tests, the formation energies of CoSb, Co₂P, Zr₂Co, HfCo₂, FeGe, FeSi and Cr₃Si lay about 0.1 to 0.2 eV per atom above measured ones, but those of Pt's alloys with Cr or Fe (CrPt₃, FePt, FePt₃ and Fe₃Pt) lay about as far below.", "r²SCAN can give a metal moments that are too large, or that the real one lacks, and can choose the wrong order."], "values": {"formation_energy_eV_per_atom": 0.037, "energy_above_hull_meV_per_atom": 37, "cohesive_energy_eV_per_atom": 4.11, "band_gap_eV": 0.0, "states_at_fermi_level_per_eV_per_atom": 0.89, "unenhanced_sommerfeld_coefficient_mJ_per_K2_per_mol_of_atoms": 2.11, "density_g_per_cm3": 6.79, "volume_Å3_per_atom": 12.58, "magnetic_order": "antiferromagnetic", "kind_of_order_is_decided_in_this_method": true, "net_moment_μB_per_formula_unit": 0.0, "dimensions_of_bonding": 3, "is_polar": false, "nearest_neighbours_Å": {"V–Cr": 2.5}, "neighbours": {"V1": "8 Cr at 2.55 Å and 6 V (4 at 2.87 and 2 at 2.93 Å)", "V2": "6 Cr (4 at 2.50 and 2 at 2.92 Å) and 8 V at 2.61 to 3.06 Å", "Cr": "8 V (4 at 2.50, 2 at 2.55 and 2 at 2.92 Å) and 6 Cr (2 at 2.51, 2 at 2.93 and 2 at 2.96 Å)"}, "lowest_mixture_of_other_formulas": [{"formula": "V", "share_of_atoms": 0.556}, {"formula": "Cr", "share_of_atoms": 0.444}], "energy_above_that_mixture_meV_per_atom": 37}, "structure": {"cell": {"a": 8.798, "c": 2.925}, "sites": [["V", "2a", 0, 0, 0], ["V", "8i", 0.3263, 0, 0], ["Cr", "8h", 0.3321, 0.3321, 0]], "relaxed_in": "r²SCAN", "before_relaxation": {"source": "a calculated one from the Alexandria database", "space_group": "I4/mmm", "cell": {"a": 8.792, "c": 2.914}, "sites": [["V", "2a", 0, 0, 0], ["V", "8i", 0.3266, 0, 0], ["Cr", "8h", 0.3316, 0.3316, 0]]}}, "notes_on_the_results": {"notes": ["The relaxed crystal is itself among the listed phases, one from Alexandria."]}, "run_times": {"relaxation_and_ground_state": ["The learned potential PET-OMat, first guess at the structure, which DFT may not use (9 atoms): 8 s on 4 vCPUs (AMD EPYC).", "r²SCAN single point, 12 runs: from 11 s (9 atoms, 81 k-points, spin-polarised) to 30 s (18 atoms, 162 k-points, spin-polarised, light settings) on 4 vCPUs (AMD EPYC), summing to 4.0 min.", "r²SCAN single point, 51 runs (spin-polarised): from 9 s (18 atoms, 324 k-points, light settings) to 1.7 min (9 atoms, 648 k-points, light settings) on 16 vCPUs, summing to 24 min.", "r²SCAN relaxation, 7 runs (spin-polarised): from 13 s (9 atoms, 375 k-points, 5 steps) to 29 s (18 atoms, 144 k-points, 9 steps) on 16 vCPUs (AMD EPYC), summing to 2.4 min.", "r²SCAN single point, 3 runs (9 atoms, spin-polarised): from 19 s (81 k-points) to 70 s (324 k-points, light settings) on 4 vCPUs (AMD EPYC), summing to 2.4 min.", "r²SCAN single point with band energies (18 atoms, 384 k-points, bands at 125 k-points, spin-polarised): 41 s on 16 vCPUs (AMD EPYC).", "Together these used 7.6 vCPU-hours."]}}